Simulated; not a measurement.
{"formula": "Ba4CeTh3As8", "space_group": "R-3m", "property": "electric field gradients and quadrupole couplings", "method": {"name": "r²SCAN+rVV10", "program": "dft", "known_error": "In our tests on 74 crystals, 83 quadrupole couplings of various elements lay typically 10% from the measured ones, and within 25% four times in five, though small ones can be far off."}, "notes": ["The gradients are for atoms at rest. Vzz is the tensor's principal value of largest size. A coupling is the size of eQVzz/h, for the isotope's tabulated quadrupole moment Q (Stone, IAEA, INDC(NDS)-0833, 2021). A site's number counts its element's sites in the structure's order.", "Spin–orbit coupling is left out, which can move the gradients at and beside Ce and Th. In our tests it moved some heavy elements' by next to nothing, and Bi's in Bi₂Se₃ by over half.", "We haven't compared a gradient at Th with measurement, so the known error doesn't cover it.", "The remaining notes are on the crystal's structure and ground state.", "r²SCAN leaves the 4f electron of trivalent Ce at the Fermi level, which can make an insulator a metal. A partly filled 4f shell has several states in r²SCAN, and a calculation can end in one that is up to 0.1 eV per atom above the lowest.", "With spin–orbit coupling a gap in r²SCAN+rVV10 is usually too narrow, so it needn't be nearer the real one than the gap without."], "caution": "The crystal's structure or ground state is in some doubt; see the notes after the results.", "values": {"sites": {"Ba1": {"Vzz_1e21_V_per_m2": -5.86, "asymmetry": 0.0, "isotope": "137Ba", "quadrupole_coupling_size_MHz": 33.5, "highest_NQR_line_MHz": 16.7}, "Ba2": {"Vzz_1e21_V_per_m2": -5.96, "asymmetry": 0.13, "isotope": "137Ba", "quadrupole_coupling_size_MHz": 34.0, "highest_NQR_line_MHz": 17.0}, "Ce": {"Vzz_1e21_V_per_m2": null}, "Th": {"Vzz_1e21_V_per_m2": 7.78, "asymmetry": 0.06, "isotope": "229Th", "quadrupole_coupling_size_MHz": 585, "highest_NQR_line_MHz": 175}, "As1": {"Vzz_1e21_V_per_m2": 1.04, "asymmetry": 0.0, "Vzz_axis": "along c", "isotope": "75As", "quadrupole_coupling_size_MHz": 7.8, "highest_NQR_line_MHz": 3.9}, "As2": {"Vzz_1e21_V_per_m2": 2.17, "asymmetry": 0.25, "Vzz_axis": "at 22° to its shortest bond (to Ce)", "isotope": "75As", "quadrupole_coupling_size_MHz": 16.3, "highest_NQR_line_MHz": 8.24}}}, "structure": {"cell": {"a": 8.803, "c": 22.475}, "sites": [["Ba", "3a", 0, 0, 0], ["Ba", "9e", 0.5, 0, 0], ["Ce", "3b", 0, 0, 0.5], ["Th", "9d", 0.5, 0, 0.5], ["As", "6c", 0, 0, 0.2381], ["As", "18h", 0.1652, 0.8348, 0.5704]], "relaxed_in": "r²SCAN+rVV10", "starting_structure": "a calculated one from the Alexandria database"}, "ground_state": {"method": "r²SCAN+rVV10", "program": "dft", "energy_above_hull_meV_per_atom": 7, "magnetic_order": "none"}, "notes_on_the_results": {"notes": ["In 10²¹ V/m², Vzz comes out as +4.31 (asymmetry 0.00) at Ce. That isn't given as a value, since the f shell may be partly filled, and this calculation can't be relied on for which of its orbitals are filled.", "By Löwdin's projections, As1's p orbital along the axis of Vzz holds 1.31 electrons, and the two across it 1.32 each on average; As2's p orbital along the axis of Vzz holds 1.29 electrons, and the two across it 1.32 each on average. These counts move charge from anions to cations, so they compare only between sites with like neighbours, and to about 0.03 electron. In our tests an imbalance of under 0.2 electron followed the gradient poorly.", "The remaining notes are on the crystal's structure and ground state.", "At its size, the gap in r²SCAN+rVV10 is typically 20 to 40% too narrow, by our tests, and can be under half the real one.", "Its Ce comes out tetravalent, with no moment, which is doubtful in a compound without N, O, F or Cl: in our tests Ce was trivalent in all 30 such compounds that had a gap and a measured structure, though most of their formulas ask for that. So the real crystal, if it exists, may have moments on Ce, and then a narrower gap or none, whatever the method's usual error."]}, "run_times": {"this_property": ["r²SCAN+rVV10 single point with electric field gradients (16 atoms, 108 k-points): 19 s on 16 vCPUs (Intel Xeon).", "r²SCAN+rVV10 single point (16 atoms, 108 k-points): 32 s on 16 vCPUs (Intel Xeon).", "Together these used 14 vCPU-minutes."]}}